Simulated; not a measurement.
{"formula": "MgMn2GaO6", "space_group": "P1", "property": "magnetic moments under pressure", "method": {"name": "r²SCAN+U (U = 1.7 eV on Mn), from cells of slightly less and more volume with the shape and atoms relaxed, at 0 K", "program": "dft", "known_error": "In our tests of r²SCAN on three strongly magnetic metals, the net moment's fall with pressure was within 12% of the measured one in two of them, but three times too small in YFe₂, and in 29 crystals whose d ln m/d ln V was 1 or more, another meta-GGA found no magnetic order in half, and typically differed by a factor of two in the rest."}, "notes": ["The remaining notes are on the crystal's structure and ground state.", "r²SCAN+U can choose the wrong magnetic order, or give one to a crystal that really has none."], "caution": "The crystal's structure or ground state is in some doubt; see the notes after the results.", "structure": {"cell": {"a": 4.923, "b": 5.014, "c": 5.272, "alpha": 63.24, "beta": 89.88, "gamma": 61.14}, "sites": [["Mg", "1a", 0, 0, 0], ["Mn", "1a", 0.2094, 0.579, 0.617], ["Mn", "1a", 0.7154, 0.5667, 0.1311], ["Ga", "1a", 0.5073, 0.9841, 0.5192], ["O", "1a", 0.1256, 0.0507, 0.3478], ["O", "1a", 0.3115, 0.1129, 0.8124], ["O", "1a", 0.43, 0.4586, 0.34], ["O", "1a", 0.5849, 0.4854, 0.8321], ["O", "1a", 0.8154, 0.7589, 0.3386], ["O", "1a", 0.9238, 0.7484, 0.8286]], "relaxed_in": "r²SCAN+U (U = 1.7 eV on Mn)", "starting_structure": "a calculated one from the Alexandria database"}, "values": {"log_moment_slope_with_log_volume": 0.37, "hydrostatic_bulk_modulus_GPa": 196}, "ground_state": {"method": "r²SCAN+U", "program": "dft", "energy_above_hull_meV_per_atom": 44, "magnetic_order": "ferromagnetic", "kind_of_order_is_decided_in_this_method": false}, "notes_on_the_results": {"notes": ["With 2% less and more volume (steps of 0.02 in ln V), and the shape and atoms relaxed, in the same magnetic order, the pressure changes by +4.12 and −3.73 GPa, which is a bulk modulus of 196 GPa. Each 1% of volume changes a by 0.26%, b by 0.30% and c by 0.31%, and the angles too.", "The integral of the spin density's size, which is 0.77 μB per atom, changes by −0.72% when squeezed and by +0.78% when stretched, so d ln m/d ln V is 0.37. The net moment doesn't change.", "The remaining notes are on the crystal's structure and ground state.", "The gap depends on the magnetic order: on the k-points of the final runs in r²SCAN+U, an order with opposed spins at +5.9 meV per Mn has a gap of about 0.5 eV, where the given order has none.", "The crystal comes out as a metal with its U, which suits insulators: a U favours moments, and an order of charges or orbitals that would open a gap can be missed."]}, "run_times": {"this_property": ["r²SCAN+U relaxation in a fixed cell, 11 runs (10 atoms, 900 k-points, spin-polarised): from 54 s (1 step) to 2.2 min (5 steps) on 16 vCPUs (AMD EPYC), summing to 19 min."]}}